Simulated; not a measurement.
{"step": "CHCHC* → CHC* + CH*", "covered_by": "Si*, 16 in the cell, or 15.3 a nm²", "face": "δ-Ni₂Si(100)", "about": "Part of a network of reactions for the thermal atomic layer deposition of Ni2Si on itself. The slab was cut from the crystal at rev-vdW-DF2's lattice (a = 5.016, b = 3.715, c = 7.040 Å), and is 6.9 Å thick, with its lowest 44% of atoms held and Ni outermost. In rev-vdW-DF2 it had the lowest surface energy, by only 1 to 3%, of 57 endings of 9 low-index faces that aren't polar, each in its smallest cell, at chemical potentials midway between those of the film's equilibria with its two neighbouring solids. In rev-vdW-DF2's tests of this slab with Cl, CO and an adatom, a finer k-mesh than the energies' moved an energy of adsorption by up to 0.007 eV (0.5%), a wider cell (where the site was the same) by 0.009 eV (0.7%), and more held layers by 0.07 eV (5.0%), where the percentages are of those energies' mean size. The film is taken to be this form of the crystal, though it may grow in another, or be amorphous.", "method": "Plane-wave PAW DFT in our DFT code. rev-vdW-DF2 made the structures and vibrations, from starts that learned potentials proposed, and r²SCAN+rVV10, optB88-vdW and RPBE are single points on those structures. optB88-vdW is close kin to rev-vdW-DF2, so their agreement shows little. RPBE has no dispersion, so it binds large fragments too weakly, to the slab and to each other. A star marks what is adsorbed. Energies are electronic, with no zero-point energy unless they say so. PET-MAD ran with D3 dispersion. The slab is Ni48Si24, with its lowest 32 atoms held, in a cell of 1.05 nm² by 25 Å, with a dipole correction. Its k-mesh is 2×2 shifted for structures and 3×3 for energies, which are extrapolated from a Gaussian smearing of 0.2 eV. Each energy had a search for lower electronic states. rev-vdW-DF2's also tested for a magnet, and the other methods have spin only where it found one. In a bond or a structure the slab's atoms are marked (s) and the layer's (l), and z is from the slab's highest atom under the layer alone. Atoms count as bonded within 1.22 times the sum of their covalent radii plus 0.1 Å, and hollows of different stacking aren't told apart. Wavenumbers are with the slab held still, so by the reduced mass the stretch of a bond to one of its atoms is too low, by up to about half where that atom is much the lighter. The layer is held still too, so the stretch of a heavy atom's bond to one of its light atoms can be several times too low. The layer serves as the surface. Its atoms stay near their places in the lowest arrangement found in which all touch the slab, and none of the slab's moves by over about 1.8 Å. Each energy is taken against that layer alone. Whatever the equation names is added to the whole layer. Whether such a layer would form, or last at a process's temperature, isn't tested here. Each reactant and product is at its lowest found, in a cell of its own with the whole layer.", "the_layer_alone_in_rev-vdW-DF2": {"copies_by_their_bonds": {"Si to 3 Ni and 2 Si": 5, "Si to 1 Ni": 4, "Si to 2 Ni": 3, "Si to 2 Ni and 1 Si": 2, "Si to 3 Ni and 3 Si": 1, "Si to 3 Ni": 1}, "contacts_of_bonding_length_between_copies": {"Si–Si": 23}}, "search": "The learned potential PET-MAD began 18 scans and 40 guesses with the bonds half made, and refined the lowest. DFT tried 2 of its lowest paths, and a lower one may exist. Moves between sites are taken to be faster than the step.", "known_errors": ["Against 15 barriers of small molecules on Ru, Rh, Ir and NiAl, derived from measurements (three are those of functionals that match molecular beams, one of them RPBE), the mean absolute error was 0.41 eV (46% of the mean size) in rev-vdW-DF2, 0.50 (55%) in r²SCAN+rVV10, 0.35 (39%) in optB88-vdW and 0.16 (18%) in RPBE. On average rev-vdW-DF2 put the 7 from the gas 0.56 eV (77%) too low, the 5 splittings on the surface 0.29 eV (31%) too low and the 3 recombinations 0.28 eV (22%) too high. In rev-vdW-DF2, 29 differences between them of over 0.2 eV (0.87 on average) were 58% off, and 86% had the right sign. So rev-vdW-DF2 missed our pass mark (0.2 eV and 25%, with differences under 50% off and 85% right in sign). RPBE met it. Trends between faces are barely tested. No measured case had a halogen, a precursor or a large ligand, or was on Mo or a silicide.", "That check is of clean faces. Among spectators only two values were checked, water's binding among O on Ru and CO's barrier to burning among O on Rh (with 0.44 of a layer, against the measured 0.5), and the mean absolute error was 0.18 eV (20% of the mean size) in rev-vdW-DF2, 0.33 (37%) in r²SCAN+rVV10, 0.18 (21%) in optB88-vdW and 0.27 (30%) in RPBE. These are too few for a pass.", "A lower arrangement may exist. A fragment that is no step's reactant has seldom had such a start.", "Of 161 random states and tops on covered faces, a search twice as long from another seed found one lower by over 0.1 eV for 29 (18%), by 1.12 eV at most, and only a higher one for 25. It found one for 1 of the 2 that had none.", "In 14 random cases with no spin in the narrower cells, VASP's r²SCAN+rVV10 gave the saddles' heights over their two ends within 0.008 eV of this program's on average (1.0% of their mean size), and 0.04 eV at worst."], "outcome": "The top is a saddle that was converged on DFT's forces, with a negative curvature along its mode. DFT relaxations from its two sides gave the structures before and after it. Those could stop at 0.05 eV/Å, so either may be a shelf and no true minimum.", "top_above_the_reactants_eV": {"covered": {"rev-vdW-DF2": 2.02, "r²SCAN+rVV10": 2.25, "optB88-vdW": 1.87, "RPBE": 2.07, "range": "0.38 eV, 19% of their mean size (0.38 eV without RPBE)"}, "clean": {"rev-vdW-DF2": 1.95, "r²SCAN+rVV10": 1.99, "optB88-vdW": 1.92, "RPBE": 2.0}}, "top_above_the_products_eV": {"covered": {"rev-vdW-DF2": 2.18, "r²SCAN+rVV10": 2.36, "optB88-vdW": 2.12, "RPBE": 2.16, "range": "0.24 eV, 11% of their mean size (0.24 eV without RPBE)"}, "clean": {"rev-vdW-DF2": 0.81, "r²SCAN+rVV10": 0.79, "optB88-vdW": 0.87, "RPBE": 0.87}}, "reaction_energy_eV": {"covered": {"rev-vdW-DF2": -0.17, "r²SCAN+rVV10": -0.12, "optB88-vdW": -0.24, "RPBE": -0.09, "range": "0.15 eV, 97% of their mean size (0.12 eV without RPBE)", "signs": "agree"}, "clean": {"rev-vdW-DF2": 1.14, "r²SCAN+rVV10": 1.21, "optB88-vdW": 1.05, "RPBE": 1.13}}, "rise_of_the_top_from_the_clean_face_eV": {"rev-vdW-DF2": -0.01, "r²SCAN+rVV10": 0.34, "optB88-vdW": -0.27, "RPBE": -0.03, "range": "0.61 eV, 375% of their mean size (0.61 eV without RPBE)", "signs": "differ"}, "rates": {"about": "By transition-state theory, at kT/h over the highest in free energy of the top and the two sides, with no tunnelling, diffusion or count of equivalent paths. Where two fragments meet, a constant is per site, and is to be multiplied by both coverages. The adsorbate's atoms vibrate harmonically on a rigid slab, with imaginary modes and those under 50 cm⁻¹ raised to that, which understates the entropy of what is loosely bound. They leave out the layer's own vibrations and the entropy of its arrangements.", "°C": [200, 300, 400], "forward": {"rev-vdW-DF2_zero_point_change_to_the_top_eV": -0.1, "rev-vdW-DF2_prefactor_over_the_top_at_300_°C_per_s": "1.2e+13", "log10_rate_constant_per_s": {"rev-vdW-DF2": [-7.4, -3.7, -1.2], "r²SCAN+rVV10": [-9.8, -5.8, -2.9], "optB88-vdW": [-5.9, -2.5, -0.1], "RPBE": [-8.0, -4.3, -1.6], "range": [3.9, 3.3, 2.8], "range_without_RPBE": [3.9, 3.3, 2.8]}}, "backward": {"rev-vdW-DF2_zero_point_change_to_the_top_eV": -0.04, "rev-vdW-DF2_prefactor_over_the_top_at_300_°C_per_s": "1.1e+13", "log10_rate_constant_per_s": {"rev-vdW-DF2": [-9.8, -5.8, -2.9], "r²SCAN+rVV10": [-11.7, -7.3, -4.3], "optB88-vdW": [-9.1, -5.2, -2.4], "RPBE": [-9.6, -5.6, -2.8], "range": [2.6, 2.1, 1.9], "range_without_RPBE": [2.6, 2.1, 1.9]}}}, "in_rev-vdW-DF2": {"apart": {"CHCHC*": "C to 2 Si (×2)", "CH*": "C to 3 Si", "CHC*": "C to 2 Si; C to 1 Si"}, "along_the_path": {"before": {"eV_against_the_top_on_the_structures_mesh": -1.79, "parting_C2–C4_Å": 1.37, "bonded": "C to 3 Si; C to 1 Si"}, "top": {"eV_against_the_top_on_the_structures_mesh": 0.0, "parting_C2–C4_Å": 2.28, "bonded": "C to 2 Si (×2); C to 1 Si"}, "after": {"eV_against_the_top_on_the_structures_mesh": -2.27, "parting_C2–C4_Å": 3.27, "bonded": "C to 2 Si; C to 1 Si; C to 3 Si"}}, "at_the_top": {"bonds_to_the_slab_Å": {"C1–Si(l)": [1.87, 1.88], "C2–Si(l)": [1.9], "C4–Si(l)": [1.82, 1.83]}, "own_bonds_Å": {"C1–C2": 1.36, "C2–H3": 1.1, "C4–H5": 1.09}, "bader_charge_e": -3.17, "bader_charges_e": {"C1": -1.29, "C2": -0.56, "H3": 0.08, "C4": -1.48, "H5": 0.09}, "work_function_eV": {"the_layer_alone": 4.84, "with_it": 4.62}, "wavenumbers_cm-1": "260i 230 325 424 531 546 608 633 653 735 846 1056 1347 3026 3080", "structure_Å": "C1 0.00 0.00 2.20; C2 0.31 -1.04 3.02; H3 -0.11 -1.21 4.02; C4 2.31 -2.13 2.92; H5 2.46 -2.23 4.00; Si(l) -1.76 0.47 1.76; Si(l) 0.98 0.42 0.65; Si(l) 0.80 -2.56 1.99; Si(l) 3.36 -2.03 1.43"}}, "notes_on_the_results": {"doubts": ["The top moves an atom of the slab or the layer by 0.96 Å, so it doesn't simply lie on the face as that was cut."]}, "run_times": ["a search for a fragment's layers with the learned potential PET-MAD (97 atoms): 3,870 s on 16 vCPUs (AMD EPYC).", "anneals by molecular dynamics, and relaxations with a learned potential, and not DFT (88 atoms): 92 s on one shared H100.", "relaxations with a learned potential, and not DFT (88 atoms): 1 s on one shared H100.", "rev-vdW-DF2 relaxation of a slab in our DFT code, 5 runs (88 atoms): 44 to 94 s each on 16 vCPUs (AMD EPYC, Intel Xeon).", "rev-vdW-DF2 single point on a slab in our DFT code, with a search for lower electronic states, 4 runs (88 to 93 atoms): 24 to 1,283 s each on 16 vCPUs (AMD EPYC, Intel Xeon).", "a search for a fragment's poses with the learned potential PET-MAD (93 atoms): 560 s on 16 vCPUs (AMD EPYC).", "a search for a step's saddles with the learned potential PET-MAD (93 atoms): 913 s on 16 vCPUs (AMD EPYC).", "rev-vdW-DF2 search for a saddle and its ends in our DFT code, with the learned potential PET-MAD choosing the steps (93 atoms): 850 s on 16 vCPUs (AMD EPYC).", "r²SCAN+rVV10 single point on a slab in our DFT code, with a search for lower electronic states, 2 runs (88 to 93 atoms): 180 to 284 s each on 16 vCPUs (AMD EPYC).", "optB88-vdW single point on a slab in our DFT code, with a search for lower electronic states, 2 runs (88 to 93 atoms): 46 to 63 s each on 16 vCPUs (AMD EPYC).", "RPBE single point on a slab in our DFT code, with a search for lower electronic states, 2 runs (88 to 93 atoms): 41 to 42 s each on 16 vCPUs (AMD EPYC, Intel Xeon).", "rev-vdW-DF2 force constants of an adsorbate by finite differences in our DFT code (93 atoms): 507 s on 16 vCPUs (AMD EPYC)."]}